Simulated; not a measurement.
{"formula": "RbNbO3", "space_group": "Amm2", "property": "relaxed structure and formation energy", "method": {"name": "r²SCAN", "program": "dft", "known_error": "On oxides and halides in our tests, it missed measured formation enthalpies by 0.07 eV per atom and volumes by 1% on average. Its competing phases and elements may have used any of our builds. Put on one zero, their energies agreed within 0.13 meV per atom in nine of ten, but about one magnetic run in fifty ended in another state."}, "notes": ["A learned potential took the relaxation's first steps, and DFT finished it. No distortion of lower symmetry was looked for, except any that an order of spins or orbitals brings, so the crystal may be unstable against one.", "The hull is built from a list of measured and predicted phases of these elements, in the same method. Most of those were relaxed by a learned potential and then loosely by DFT, which in a few left the potential's cell as it was.", "In our tests the cohesive energies of 22 transition metals missed by 0.4 eV per atom on average, and a compound carries its elements' errors in proportion.", "A label such as O1 counts that element's sites, in the structure's order.", "The measured crystal that matches it was made under high pressure, and may be only metastable at normal pressure.", "The formation energy is relative to bcc Rb, bcc Nb and O₂ molecules.", "A real form can lie above another if it is made at high pressure or temperature. DFT can also misrank two forms, as r²SCAN puts rutile above anatase, and hcp Co above bcc.", "The gap in r²SCAN is typically 20 to 30% too narrow, by our tests."], "structure": {"cell": {"a": 3.981, "b": 5.865, "c": 5.907}, "sites": [["Rb", "2a", 0, 0, 0], ["Nb", "2b", 0.5, 0, 0.4781], ["O", "2a", 0, 0, 0.5239], ["O", "4e", 0.5, 0.2395, 0.2741]], "relaxed_in": "r²SCAN", "before_relaxation": {"source": "a measured one from the Crystallography Open Database", "space_group": "Amm2", "cell": {"a": 3.992, "b": 5.822, "c": 5.864}, "sites": [["Rb", "2a", 0, 0, 0], ["Nb", "2b", 0.5, 0, 0.4794], ["O", "2a", 0, 0, 0.5356], ["O", "4e", 0.5, 0.2363, 0.2731]]}}, "values": {"formation_energy_eV_per_atom": -2.7, "energy_above_hull_meV_per_atom": 28, "cohesive_energy_eV_per_atom": 5.84, "band_gap_eV": 2.81, "gap_is_direct": false, "least_direct_gap_eV": 3.67, "density_g_per_cm3": 5.45, "volume_Å3_per_atom": 13.79, "magnetic_order": "none", "dimensions_of_bonding": 3, "is_polar": true, "nearest_neighbours_Å": {"Nb–O": 1.85, "Rb–O": 2.81}, "neighbours": {"Rb": "12 O at 2.81 to 3.09 Å [RbO₁₂ cuboctahedron]", "Nb": "6 O (2 at 1.85, 2 at 2.01 and 2 at 2.32 Å) [NbO₆ octahedron, uneven bonds, angles 82 to 99°]", "O1": "2 Nb at 2.01 Å (165° apart) and 4 Rb (1 at 2.81, 2 at 2.94 and 1 at 3.09 Å)", "O2": "2 Nb at 1.85 and 2.32 Å (172° apart) and 4 Rb (2 at 2.84 and 2 at 2.93 Å)"}, "shortest_distances_of_other_pairs_Å": {"Rb–Nb": 3.46, "Rb–Rb": 3.98, "Nb–Nb": 3.98}, "lowest_mixture_of_other_formulas": [{"formula": "Rb3Nb5O14", "space_group": "P31m", "share_of_atoms": 0.733, "formation_energy_eV_per_atom": -2.782, "structure_is_by_analogy": true}, {"formula": "Rb3NbO4", "space_group": "Pnma", "share_of_atoms": 0.267, "formation_energy_eV_per_atom": -2.359, "structure_is_from": "Alexandria"}], "energy_above_that_mixture_meV_per_atom": -31}, "measured": ["Measured at 300 K: a = 3.992 Å, b = 5.822 Å and c = 5.864 Å (Fukuda and Yamaura, Journal of the Ceramic Society of Japan, 2023; COD 1568981). That crystal was made under high pressure. The relaxed volume is 1.2% larger. In the measured cell, the relaxed fractional coordinates put every atom within 0.06 Å of its measured place.", "Measured: volume 13.63 Å³/atom (300 K, diffraction)."], "notes_on_the_results": {"notes": ["Through its 6 O, Nb shares corners with 6 Nb (Nb–O–Nb 165 to 172°). That count leaves out Rb.", "The crystal lies 28 meV per atom above another structure of this formula, a measured one (COD 1530739) in space group P-1. That structure has a formation energy of −2.728 eV per atom and 17.5 Å³ per atom, and is listed with 20 atoms in its primitive cell. On its own mesh of k-points, that structure's gap is 4.0 eV in r²SCAN.", "The relaxed crystal is itself among the listed phases, and the Materials Project or the COD lists a sample in its space group.", "No moments survive from a start with parallel spins.", "The band gap is indirect, from the zone-boundary point k = (0.5, 0, 1) to Γ. The least direct gap lies at Γ. Here k is in the reciprocal axes of the conventional cell."]}, "run_times": {"relaxation_and_ground_state": ["r²SCAN single point, 2 runs (5 atoms): 14 s (128 k-points, spin-polarised) and 20 s (600 k-points) on 4 vCPUs (Intel Xeon).", "r²SCAN relaxation (5 atoms, 128 k-points, 6 steps): 18 s on 4 vCPUs (Intel Xeon).", "r²SCAN single point with band energies, 2 runs (5 atoms, 128 k-points): 12 s (bands at 18 k-points) and 17 s (bands at 140 k-points) on 4 vCPUs (Intel Xeon).", "Together these used 5.4 vCPU-minutes."]}}